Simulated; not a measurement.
{"formula": "Sr8Sb4OF2", "space_group": "I4/mmm", "property": "phonon spectrum", "method": {"name": "harmonic phonons by finite displacements in r²SCAN+rVV10", "program": "Our DFT code for the forces and phonopy 4.13 for the interpolation, with our own scripts for the force constants and sums", "known_error": "In our tests of r²SCAN, 11 of 136 crystals with a measured structure had an imaginary mode, and in 7 crystals whose lowest mode was at 20i to 73i cm⁻¹, VASP's lay within 9 cm⁻¹ of it."}, "notes": ["The force constants are from frozen waves at 4 distinct wavevectors, on a superlattice that is at least 9 Å across.", "The LO–TO splitting is from Born charges and ε∞ found by perturbation theory in our DFT code with r²SCAN.", "The optical frequencies at Γ are without the shift of the longitudinal modes.", "The zone's boundary is listed only where a wave doubles the cell.", "The dispersion's lines are in the reciprocal axes of the conventional cell, and run from Γ up to the wave that doubles the primitive cell. A point with * is interpolated, which is least sure for the lowest branches, and can make a real mode imaginary. At ζ = 0 the longitudinal modes have their shift for that direction. On a superlattice under 10 Å across, a low mode with * can be off by half or more, as one was in our test of HfVGe.", "A negative frequency is an imaginary one.", "Wavevectors q are in the reciprocal axes of the conventional cell.", "The values leave out spin–orbit coupling.", "The remaining notes are on the crystal's structure and ground state.", "The gap in r²SCAN+rVV10 is typically 20 to 30% too narrow, by our tests.", "With spin–orbit coupling a gap in r²SCAN+rVV10 is usually too narrow, so it needn't be nearer the real one than the gap without."], "caution": "Some of these results are doubtful; see the notes after them.", "structure": {"cell": {"a": 4.909, "c": 35.729}, "sites": [["Sr", "4c", 0, 0.5, 0], ["Sr", "4d", 0, 0.5, 0.25], ["Sr", "4e", 0, 0, 0.0828], ["Sr", "4e", 0, 0, 0.3407], ["Sb", "4e", 0, 0, 0.1781], ["Sb", "4e", 0, 0, 0.4333], ["O", "2a", 0, 0, 0], ["F", "4e", 0, 0, 0.2715]], "relaxed_in": "r²SCAN+rVV10", "starting_structure": "a calculated one, made by putting other elements into a structure from the Materials Project or the Crystallography Open Database and relaxing it with the learned potential PET-OMat"}, "values": {"has_imaginary_modes": true, "most_imaginary_frequency_cm-1": -67, "most_imaginary_at": "q = (1/2, 0, 1/2)", "highest_frequency_cm-1": 421, "optical_frequencies_at_gamma_cm-1": [-24, 34, 34, 46, 46, 63, 69, 69, 79, 79, 80, 82, 91, 91, 93, 93, 93, 97, 97, 105, 105, 106, 106, 115, 123, 124, 125, 151, 151, 160, 161, 161, 170, 207, 207, 208, 208, 222, 284, 315, 323, 323], "highest_longitudinal_frequency_at_gamma_cm-1": 346, "frequencies_at_zone_boundary_cm-1": {"q = (1/2, 0, 1/2)": [-67, 63, 64, 72, 72, 74, 74, 74, 77, 77, 79, 81, 88, 88, 93, 93, 96, 99, 101, 104, 105, 109, 114, 118, 119, 119, 122, 128, 135, 137, 138, 143, 146, 160, 161, 169, 192, 207, 207, 231, 231, 286, 286, 330, 421], "q = (0, 0, 1)": [19, 19, 22, 22, 39, 40, 52, 52, 61, 63, 66, 66, 81, 81, 89, 89, 93, 95, 95, 96, 96, 105, 105, 105, 106, 106, 113, 120, 123, 151, 151, 154, 161, 161, 161, 171, 207, 207, 208, 208, 237, 284, 323, 323, 334], "q = (1/2, 1/2, 0)": [22, 58, 59, 65, 68, 70, 77, 77, 77, 78, 80, 82, 84, 89, 90, 90, 91, 91, 94, 94, 94, 100, 102, 103, 108, 109, 109, 122, 128, 128, 136, 136, 165, 175, 195, 195, 206, 206, 226, 226, 230, 283, 283, 411, 411]}, "dispersion_cm-1": {"(ζ, 0, 0)": {"ζ = 0": [-24, 0, 0, 0, 34, 34, 46, 46, 63, 69, 69, 79, 80, 80, 82, 91, 91, 93, 93, 95, 97, 102, 105, 105, 106, 115, 123, 124, 125, 129, 151, 151, 160, 161, 166, 170, 207, 207, 208, 222, 225, 284, 315, 324, 346], "ζ = 1/2*": [-67, 63, 64, 72, 72, 74, 74, 74, 77, 77, 79, 81, 88, 88, 93, 93, 96, 99, 102, 103, 106, 109, 113, 119, 119, 120, 121, 128, 135, 137, 138, 143, 145, 160, 161, 169, 192, 207, 207, 231, 231, 286, 286, 330, 421], "ζ = 1": [19, 19, 22, 22, 39, 40, 52, 52, 61, 63, 66, 66, 81, 81, 89, 89, 93, 95, 95, 96, 96, 105, 105, 105, 106, 106, 113, 120, 123, 151, 151, 154, 161, 161, 161, 171, 207, 207, 208, 208, 237, 284, 323, 323, 334]}, "(ζ, ζ, 0)": {"ζ = 0": [-24, 0, 0, 0, 34, 34, 46, 46, 63, 69, 69, 79, 80, 80, 82, 91, 91, 93, 93, 95, 97, 102, 105, 105, 106, 115, 123, 124, 125, 129, 151, 151, 160, 161, 166, 170, 207, 207, 208, 222, 225, 284, 315, 324, 346], "ζ = 5/24*": [-56, 41, 44, 57, 58, 59, 62, 68, 76, 76, 81, 82, 84, 89, 89, 91, 92, 95, 97, 100, 102, 104, 107, 110, 119, 120, 122, 124, 125, 133, 148, 150, 151, 155, 172, 187, 192, 208, 208, 212, 240, 283, 292, 355, 380], "ζ = 1/4*": [-53, 46, 51, 59, 63, 63, 65, 71, 78, 83, 83, 84, 84, 88, 89, 90, 91, 96, 99, 100, 103, 104, 106, 111, 116, 120, 123, 125, 125, 130, 144, 150, 154, 155, 177, 184, 196, 208, 208, 215, 240, 283, 289, 367, 388], "ζ = 1/2": [22, 58, 59, 65, 68, 70, 77, 77, 77, 78, 80, 82, 84, 89, 90, 90, 91, 91, 94, 94, 94, 100, 102, 103, 108, 109, 109, 122, 128, 128, 136, 136, 165, 175, 195, 195, 206, 206, 226, 226, 230, 283, 283, 411, 411]}, "(0, 0, ζ)": {"ζ = 0": [0, 0, 0, 34, 34, 46, 46, 50, 63, 69, 69, 79, 79, 82, 85, 91, 91, 93, 93, 93, 97, 97, 105, 105, 106, 106, 115, 123, 124, 151, 151, 155, 160, 161, 161, 171, 207, 207, 208, 208, 237, 284, 324, 324, 334], "ζ = 1/2*": [10, 10, 21, 29, 29, 49, 50, 50, 63, 68, 68, 69, 80, 80, 90, 90, 93, 94, 94, 96, 96, 97, 105, 105, 106, 106, 116, 120, 124, 151, 151, 154, 161, 161, 161, 171, 207, 207, 208, 208, 237, 284, 324, 324, 334], "ζ = 1": [19, 19, 22, 22, 39, 40, 52, 52, 61, 63, 66, 66, 81, 81, 89, 89, 93, 95, 95, 96, 96, 105, 105, 105, 106, 106, 113, 120, 123, 151, 151, 154, 161, 161, 161, 171, 207, 207, 208, 208, 237, 284, 323, 323, 334]}}, "density_of_states": {"bin_width_cm-1": 25, "percent_of_modes": [0, 2, 14, 26, 18, 9, 7, 3, 7, 3, 0, 4, 0, 1, 1, 1, 1], "percent_imaginary": 2.1}, "mean_frequency_cm-1": null, "zero_point_energy_meV_per_atom": null, "vibrational_entropy_J_per_K_mol_atoms": null, "isochoric_heat_capacity_J_per_K_mol_atoms": null}, "ground_state": {"method": "r²SCAN+rVV10", "program": "our DFT code", "energy_above_hull_meV_per_atom": 17, "magnetic_order": "none"}, "notes_on_the_results": {"notes": ["There are imaginary modes at 2 of the 4 wavevectors that were calculated. The lowest calculated mode is 67i cm⁻¹ at q = (1/2, 0, 1/2). It has 44% of its kinetic energy on O, 42% on Sr and 14% on Sb, and moves the atoms mostly along c. O moves furthest. So the crystal would distort at 0 K, unless zero-point motion prevents it. Heat can make such a structure stable, which harmonic phonons can't show.", "The sums over the modes don't count as values, since they need every mode to be real. With every imaginary mode, which is 2.1% of all, taken as a real one of the same size, the sums over the zone give a mean frequency of 134 cm⁻¹, a zero-point energy of 25.0 meV per atom, and at 298 K an entropy of 40.0 and a heat capacity of 23.9 J/(K·mol of atoms). The lowest gap in the spectrum runs from 241 to 283 cm⁻¹."]}, "run_times": {"this_property": ["Our DFT code, r²SCAN+rVV10 single point, 48 runs: from 12 s (15 atoms, 200 k-points) to 1.7 min (30 atoms, 100 k-points) on 16 vCPUs, summing to 55 min.", "Our DFT code, r²SCAN DFPT permittivity and Born charges with their ground state (15 atoms, 49 k-points, 200-point k-mesh for the density and further k-points of its own for the field's response): 1.9 min on 16 vCPUs (AMD EPYC).", "phonopy, phonon spectrum and thermal properties from given force constants (15 atoms): 6 s on 4 vCPUs (AMD EPYC).", "phonopy, phonon density of states from given force constants (15 atoms): 5 s on 4 vCPUs (AMD EPYC).", "phonopy, phonon dispersion from given force constants (15 atoms): 4 s on 4 vCPUs (AMD EPYC).", "Together these used 15 vCPU-hours."]}}